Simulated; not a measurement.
{"formula": "Cu7ZnSi2", "space_group": "I4/mmm", "property": "relaxed structure and formation energy", "method": {"name": "r²SCAN", "program": "dft", "known_error": "On alloys and other crystals with few anions or none in our tests, it missed measured formation enthalpies by 0.05 eV per atom and volumes by 1.5% on average. Its competing phases and elements may have used any of our builds. Put on one zero, their energies agreed within 0.13 meV per atom in nine of ten, but about one magnetic run in fifty ended in another state."}, "notes": ["A learned potential took the relaxation's first steps, and DFT finished it. No distortion of lower symmetry was looked for, except any that an order of spins or orbitals brings, so the crystal may be unstable against one.", "The hull is built from a list of measured and predicted phases of these elements, in the same method. Most of those were relaxed by a learned potential and then loosely by DFT, which in a few left the potential's cell as it was.", "In our tests the cohesive energies of 22 transition metals missed by 0.4 eV per atom on average, and a compound carries its elements' errors in proportion.", "The states at the Fermi level are averaged over about 0.1 eV.", "A label such as Cu1 counts that element's sites, in the structure's order.", "The formation energy is relative to fcc Cu, hcp Zn and diamond Si.", "Our list of phases has no other structure of this formula, so none was compared."], "values": {"formation_energy_eV_per_atom": 0.002, "energy_above_hull_meV_per_atom": 87, "cohesive_energy_eV_per_atom": 3.81, "band_gap_eV": 0.0, "states_at_fermi_level_per_eV_per_atom": 0.25, "unenhanced_sommerfeld_coefficient_mJ_per_K2_per_mol_of_atoms": 0.6, "density_g_per_cm3": 7.22, "volume_Å3_per_atom": 13.03, "magnetic_order": "none", "dimensions_of_bonding": 3, "is_polar": false, "nearest_neighbours_Å": {"Cu–Si": 2.34, "Cu–Cu": 2.52, "Cu–Zn": 2.52}, "neighbours": {"Cu1": "8 Cu at 2.52 Å, 2 Si at 2.79 Å and 4 Zn at 2.80 Å", "Cu2": "4 Si at 2.40 Å and 6 Cu (2 at 2.59 and 4 at 2.80 Å)", "Cu3": "2 Si at 2.34 Å, 7 Cu (2 at 2.52, 1 at 2.59 and 4 at 2.80 Å) and 2 Zn at 2.52 Å", "Zn": "12 Cu (8 at 2.52 and 4 at 2.80 Å) [distorted cuboctahedron]", "Si": "9 Cu (4 at 2.34, 4 at 2.40 and 1 at 2.79 Å)"}, "shortest_distances_of_other_pairs_Å": {"Si–Si": 3.9, "Zn–Si": 3.96, "Zn–Zn": 3.97}, "lowest_mixture_of_other_formulas": [{"formula": "Cu4Si", "space_group": "P2_13", "share_of_atoms": 0.797, "formation_energy_eV_per_atom": -0.081, "structure_is_from": "our own calculations"}, {"formula": "Cu5Zn8", "space_group": "I-43m", "share_of_atoms": 0.163, "formation_energy_eV_per_atom": -0.126, "structure_is_from": "the Materials Project"}, {"formula": "Si", "share_of_atoms": 0.041}], "energy_above_that_mixture_meV_per_atom": 87}, "structure": {"cell": {"a": 3.966, "c": 16.565}, "sites": [["Cu", "2a", 0, 0, 0], ["Cu", "4d", 0, 0.5, 0.25], ["Cu", "8g", 0, 0.5, 0.0936], ["Zn", "2b", 0, 0, 0.5], ["Si", "4e", 0, 0, 0.1684]], "relaxed_in": "r²SCAN", "before_relaxation": {"source": "a calculated one from the Alexandria database", "space_group": "I4/mmm", "cell": {"a": 4.014, "c": 16.78}, "sites": [["Cu", "2a", 0, 0, 0], ["Cu", "4d", 0, 0.5, 0.25], ["Cu", "8g", 0, 0.5, 0.0944], ["Zn", "2b", 0, 0, 0.5], ["Si", "4e", 0, 0, 0.1685]]}}, "notes_on_the_results": {"notes": ["No lower state came from starting with parallel spins."]}, "run_times": {"relaxation_and_ground_state": ["The learned potential PET-MAD, first guess at the structure, which DFT may not use (10 atoms): 7 s on 4 vCPUs (AMD EPYC).", "r²SCAN single point, 5 runs (10 atoms): from 6 s (243 k-points, light settings) to 15 s (675 k-points) on 4 vCPUs (Intel Xeon), summing to 47 s.", "r²SCAN relaxation (10 atoms, 400 k-points, 7 steps): 8 s on 16 vCPUs (Intel Xeon).", "r²SCAN single point with band energies (10 atoms, 400 k-points, bands at 157 k-points): 11 s on 16 vCPUs (Intel Xeon).", "Together these used 8.7 vCPU-minutes."]}}